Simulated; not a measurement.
{"formula": "Mg2MnMoO6", "space_group": "P1", "property": "dielectric response", "method": {"name": "r²SCAN+U (U = 1.7 eV on Mn and 2.7 eV on Mo) finite displacements for the vibrations and the Born charges, by forces and Berry phases, and HSE06 perturbation theory for the electronic permittivity, at 0 K, in its magnetic order", "program": "dft", "known_error": "In our tests of this method on magnetic insulators in which HSE06 gave a value, most of them with a U, the electronic permittivity was typically 5% from the measured one (12 crystals, whose mean errors reached 10%), and the static one typically 7% (15, many measured at room temperature, whose mean errors reached 21%), but no tested crystal had a moment on a 4d or 5d metal."}, "notes": ["Perturbation theory here doesn't take r²SCAN with spin, so the electronic permittivity is HSE06's, on the same structure.", "The indices and the reflectance, at normal incidence, hold well below the gap and above the vibrations, and the polarisability is by Clausius and Mossotti's relation. A single permittivity is a mean over directions, and the single index and the reflectance follow from the mean electronic permittivity. The principal indices are listed lowest first, and the birefringence is their spread.", "Tensors have x along a and y in the plane of a and b, and a Born tensor is that of the atom at its site's listed position, with a row for each direction of the field. An element's sites are numbered in the structure's order.", "The listed frequencies are harmonic, at Γ and transverse, with each degenerate set given once. Stability away from Γ wasn't calculated.", "The static permittivity is for a cell that keeps its shape, so it leaves out any part from a piezoelectric strain.", "The remaining notes are on the crystal's structure and ground state.", "The gap in r²SCAN+U may be too narrow, but a U on Mo or W can also open a gap in a crystal that is really a metal.", "r²SCAN+U can choose the wrong magnetic order, or give one to a crystal that really has none."], "caution": "Some of these results are doubtful; see the notes after them.", "values": {"static_permittivity": 18.6, "electronic_permittivity": 5.98, "ionic_permittivity": 12.7, "refractive_index": 2.45, "principal_refractive_indices": [2.218, 2.443, 2.656], "birefringence": 0.438, "reflectance_below_the_gap": 0.176, "electronic_polarisability_Å3_per_formula_unit": 15.7, "static_permittivity_tensor": [[19.2, -1.2, -0.5], [-1.2, 17.0, 0.7], [-0.5, 0.7, 19.8]], "electronic_permittivity_tensor": [[6.23, -0.47, 0.3], [-0.47, 5.45, -0.79], [0.3, -0.79, 6.26]], "born_charges_e": [{"site": "Mg1", "mean": 2.09, "tensor": [[2.19, -0.25, 0.14], [0.14, 2.34, -0.31], [-0.24, 0.28, 1.73]]}, {"site": "Mg2", "mean": 2.17, "tensor": [[2.12, 0.29, -0.24], [-0.37, 2.1, 0.43], [-0.04, -0.16, 2.28]]}, {"site": "Mn", "mean": 3.69, "tensor": [[3.95, -1.37, -0.31], [0.23, 3.29, -0.52], [-0.04, -0.59, 3.83]]}, {"site": "Mo", "mean": 5.98, "tensor": [[6.01, 1.29, -0.83], [-1.49, 6.2, 0.43], [0.23, 1.08, 5.71]]}, {"site": "O1", "mean": -1.87, "tensor": [[-2.16, 0.1, -0.36], [0.57, -1.62, 0.08], [-1.23, 0.05, -1.84]]}, {"site": "O2", "mean": -2.61, "tensor": [[-3.44, 0.95, -1.52], [0.86, -1.79, 0.74], [-1.63, 0.63, -2.6]]}, {"site": "O3", "mean": -2.62, "tensor": [[-3.45, -1.46, 1.88], [-0.62, -2.23, 0.55], [0.95, 0.93, -2.18]]}, {"site": "O4", "mean": -2.48, "tensor": [[-1.94, 0.27, 0.21], [0.68, -2.88, -1.06], [0.18, -1.1, -2.62]]}, {"site": "O5", "mean": -2.4, "tensor": [[-1.87, 0.49, 0.44], [0.74, -3.41, -1.01], [0.62, -1.22, -1.91]]}, {"site": "O6", "mean": -1.93, "tensor": [[-1.42, -0.31, 0.59], [-0.73, -1.98, 0.68], [1.2, 0.09, -2.4]]}], "infrared_active_frequencies_cm-1": [203, 215, 239, 252, 271, 278, 286, 291, 314, 320, 329, 366, 374, 384, 403, 406, 435, 455, 470, 492, 510, 544, 551, 565, 600, 606, 727], "permittivity_that_each_adds": [0.15, 1.35, 1.06, 1.17, 0.08, 1.03, 1.09, 0.48, 0.4, 0.22, 0.33, 0.24, 0.33, 0.07, 0.43, 0.5, 0.14, 0.65, 0.8, 0.29, 0.55, 0.08, 0.43, 0.28, 0.21, 0.18, 0.14], "other_optical_frequencies_cm-1": [], "highest_polar_longitudinal_frequency_cm-1": 815}, "structure": {"cell": {"a": 5.067, "b": 5.109, "c": 5.426, "alpha": 117.69, "beta": 90.26, "gamma": 118.12}, "sites": [["Mg", "1a", 0, 0, 0], ["Mg", "1a", 0.4868, 0.0056, 0.5094], ["Mn", "1a", 0.2034, 0.4277, 0.633], ["Mo", "1a", 0.6992, 0.4152, 0.1282], ["O", "1a", 0.0787, 0.5165, 0.3435], ["O", "1a", 0.3003, 0.237, 0.8261], ["O", "1a", 0.4054, 0.2361, 0.3294], ["O", "1a", 0.6033, 0.949, 0.8453], ["O", "1a", 0.7729, 0.8578, 0.2989], ["O", "1a", 0.915, 0.5133, 0.8272]], "relaxed_in": "r²SCAN+U (U = 1.7 eV on Mn and 2.7 eV on Mo)", "starting_structure": "a calculated one from the Alexandria database"}, "ground_state": {"method": "r²SCAN+U", "program": "dft", "energy_above_hull_meV_per_atom": 50, "magnetic_order": "ferromagnetic"}, "notes_on_the_results": {"notes": ["Of the 12.7 that the ions add to the mean permittivity, 1.35 comes from the vibration at 215 cm⁻¹ (kinetic energy 34% Mn, 23% O, 23% Mg and 20% Mo), 1.17 from that at 252 cm⁻¹ (41% O, 26% Mg, 20% Mn and 13% Mo) and 1.09 from that at 286 cm⁻¹ (66% O, 16% Mo and 11% Mn). The lowest vibration that adds 0.1 or more is at 203 cm⁻¹ (36% Mn, 34% Mg, 17% Mo and 12% O), and adds 0.15. The polar vibrations' mean frequency, weighted by what each adds and taken over inverse squares, is 304 cm⁻¹.", "The lowest optical vibration's kinetic energy is 36% Mn, 34% Mg, 17% Mo and 12% O, and the highest one's 96% O.", "Where the gap without exact exchange is narrow or closed, as it is here, HSE06's electronic permittivity can be far off.", "For comparison, the crystal was relaxed again and calculated wholly in PBEsol, with a U of 3.9 eV on Mn and 4.38 eV on Mo. Its volume there is 0.3% larger. Its gap on the k-mesh is then 0.44 eV. That gives a mean electronic permittivity of 9.71 and a static one of 23.2, with the lowest vibration at 194 cm⁻¹. That relaxation, and any run in PBEsol with phonons or Berry phases, count in this record's times, but not in its values."]}, "run_times": {"this_property": ["r²SCAN+U finite-difference Γ-point phonons with their ground state (10 atoms, 392 k-points, spin-polarised): 19 min on 16 vCPUs (Intel Xeon).", "r²SCAN+U single point with Berry-phase polarisation, 61 runs (10 atoms, 448 k-points, spin-polarised): 23 to 49 s each on 16 vCPUs (Intel Xeon), summing to 34 min.", "HSE06 single point (10 atoms, 100 k-points, spin-polarised): 3.2 min on 16 vCPUs (Intel Xeon).", "HSE06 DFPT permittivity and Born charges with their ground state (10 atoms, 100 k-points, further k-points of its own for the field's response, spin-polarised): 7.2 min on 32 vCPUs (Intel Xeon).", "PBEsol+U single point, 4 runs (10 atoms, spin-polarised): from 11 s (48 k-points, light settings) to 27 s (100 k-points) on 4 vCPUs (Intel Xeon), summing to 75 s.", "PBEsol+U single point (10 atoms, 384 k-points, spin-polarised): 22 s on 16 vCPUs (Intel Xeon).", "PBEsol+U search for the lowest filling of the orbitals, 2 runs (10 atoms, 3×3×3 k-mesh, spin-polarised, light settings): 11 to 21 s each on 4 vCPUs (Intel Xeon).", "PBEsol+U relaxation, 2 runs (10 atoms, spin-polarised): 29 s (392 k-points, 2 steps) and 35 s (210 k-points, 10 steps) on 16 vCPUs (Intel Xeon).", "PBEsol+U single point with band energies, 3 runs (10 atoms, 392 k-points, spin-polarised): from 25 s (bands at 60 k-points) to 55 s (bands at 588 k-points) on 16 vCPUs (Intel Xeon), summing to 1.8 min.", "PBEsol+U DFPT Γ-point phonons, permittivity and Born charges with their ground state (10 atoms, 392 k-points, further k-points of its own for the field's response, spin-polarised): 4.7 min on 16 vCPUs (Intel Xeon).", "Together these used 21 vCPU-hours."]}}